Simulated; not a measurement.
{"formula": "TaCrB4", "space_group": "Immm", "property": "magnetocrystalline anisotropy and orbital moments", "method": {"name": "r²SCAN with spin–orbit coupling, in the projected form, by second variation, summed by tetrahedra", "program": "dft", "known_error": "On 20 ferromagnetic metals in our tests, given their measured structures and orders, it had the measured easy direction for 16 and the anisotropy constant within a factor of two for 10, but another order can reverse its sign. r²SCAN has no unique form for spins that can tilt. On 60 random magnets with small cells, in the DFT code but with smearing, older PAW data and coarser k-meshes, the spin–orbit part in its multicollinear form, which we trust less, differed from the projected form's by a median of 21%, and had the other sign for 6. In the projected form, second variation came within 10% of self-consistent runs for 56 of the 58 of those that had both."}, "notes": ["With so heavy an element, second variation can be a third off a self-consistent result.", "The anisotropy is for 0 K, and includes the dipolar energy. We haven't tested the orbital moments against measurements.", "The remaining notes are on the crystal's structure and ground state.", "r²SCAN puts the magnetic metals Cr, Fe and Co too low in energy beside many of their compounds, so one that has been made can seem unstable, most of all where that element is among its competing phases.", "r²SCAN can give a metal moments that are too large, or that the real one lacks, and can choose the wrong order."], "caution": "The crystal's structure or ground state is in some doubt; see the notes after the results.", "structure": {"cell": {"a": 3.035, "b": 5.266, "c": 6.507}, "sites": [["Ta", "2a", 0, 0, 0], ["Cr", "2c", 0.5, 0.5, 0], ["B", "8l", 0, 0.3323, 0.2476]], "relaxed_in": "r²SCAN", "starting_structure": "a calculated one from the Open Quantum Materials Database"}, "values": {"anisotropy_constant_MJ_per_m3": 0.37, "anisotropy_energy_meV_per_magnetic_atom": 0.12, "easy_axis": "[0 1 −0.85]", "hard_axis": "a", "direction_is_clear_of_the_k_point_error": true, "orbital_moments_μB": {"spins along [0 1 −0.85]": {"Cr": 0.011}, "spins along [0 1 0.77]": {"Cr": 0.021}}}, "ground_state": {"method": "r²SCAN", "program": "dft", "energy_above_hull_meV_per_atom": 51, "magnetic_order": "antiferromagnetic"}, "notes_on_the_results": {"notes": ["In the calculated order, spins are parallel out to 3.04 Å, and opposed in half of the Cr–Cr pairs at 4.45 Å and in all at 5.27 Å. The real crystal's pattern can be another.", "Spin–orbit coupling is added to the collinear state by second variation. In r²SCAN the spin moments within atomic spheres are Cr ±2.43 μB.", "The easiest direction is [0 1 −0.85]. Spins along [0 1 0.77] cost 0.120 meV per magnetic atom more, and along a, the hardest, 0.259. The barrier between the first two is K = 0.370 MJ/m³, to within about 0.053 from the k-points and how they are summed. The order has less symmetry than the crystal, and this is for the domain whose spins are reversed by the shortest step along [1 1 −1] and kept by that along [111].", "In meV per magnetic atom, the energy along [0 1 0.77] less that along [0 1 −0.85] is made of +0.158 from spin–orbit coupling in second variation with smearing, +0.002 from removing the smearing and −0.040 from the dipolar fields between the atoms (without a sample's shape). Half the change in each element's spin–orbit energy is Ta −0.085, Cr +0.246, B −0.001. That splits what two elements cause together equally between them, and would add up to the first part if second order were exact.", "Orbital moments are means over a site's atoms, projected on orthogonalised (Löwdin) atomic orbitals, in second variation, and positive where parallel to the atom's spin.", "The dipolar part is summed over the spin density of the run without spin–orbit coupling. It leaves out each atom's field on itself, taking an atom to be all the points that lie nearest to it.", "In its projected form, r²SCAN sees the spin density only along the direction that is being tested, so a tilt of the spins away from that direction has no exchange field.", "The finest k-mesh has 3,200 points. The directions' energies are summed on it by tetrahedra, which have no smearing but converge more slowly with the k-mesh. The density, the spin and orbital moments and the elements' shares have a Gaussian smearing of 0.1 eV. The PAW data and the cutoff, of 528 eV, are the defaults of the DFT code.", "The remaining notes are on the crystal's structure and ground state.", "Another structure of this formula, one from the Materials Project in space group P6/mmm, lies 44 meV per atom below the crystal.", "In its magnetic order, a distortion strains the crystal by up to 0.2%, which is averaged out in the structure that is given."]}, "run_times": {"this_property": ["r²SCAN single point (12 atoms, 400 k-points, spin-polarised): 58 s on 4 vCPUs (Intel Xeon).", "NumPy and SciPy, dipolar sum over the spin density: 7 s on 4 vCPUs (Intel Xeon).", "r²SCAN single point with force-theorem magnetic anisotropy, continued from the converged state (12 atoms, 400 k-points, 3,200-point k-mesh for the non-self-consistent bands, spin-polarised): 14 min on 4 vCPUs (Intel Xeon).", "Together these used 61 vCPU-minutes."]}}